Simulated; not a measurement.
{"material": "amorphous SiO₂/largely crystalline HfO₂ with an oxide layer of 75% Ga and 25% Be", "family": "dipole layers between amorphous silica and largely crystalline hafnia", "design": {"dopant": "Be", "codopant": "Ga", "share": 75}, "added_cations_1e14_per_cm2": {"Be": 1.81, "Ga": 5.44}, "method": "Learned potentials made this structure. NEP89 quenched the two films, and PET-MAD relaxed them, and then, with every mass set to 25 u, melted the middle of the stack at 5000 K, held it at 3200 K for 4.5 ps, cooled it to 1400 K in 9 ps and then to 100 K, and relaxed it. r²SCAN at 500 eV (PAW, Γ point, dipole correction) then relaxed it for up to 12 steps, towards 0.12 eV/Å. Atoms tagged 0 stayed where the potentials put them, and those tagged 2 moved as one body. The undoped stacks' and crystalline oxides' values were calculated beforehand in the DFT code, with the same PAW files. A threshold shift is the vacuum step of a blank, which is the same stack with a layer of HfO₂, less this stack's.", "check_against_measurements": "This method missed its check: for six elements, differences between mean shifts were 0.32 V off, where 0.25 was allowed and predicting no change gives 0.44. That supports a large change's direction, and not its size. The other quantities are unchecked. No measured shift was compared for Be. No measured shift was compared for Ga.", "limits": "There is no silicon channel, gate metal or fixed charge, and the layer was put at the interface by hand. The potentials have no explicit long-range electrostatics. PET-MAD's energies favour large dipoles more than r²SCAN's do, so it probably exaggerates differences between layers. The slab's free faces can set its gap. The melt's height is fixed by an assumed volume for each oxide, which the added thickness mostly repeats.", "note": "This is one small glass. Its step scatters from glass to glass by 0.6 to 1.2 V, depending on the layer, so only the mean of many is a prediction. A state's shares are as the DFT code divides it among the atoms, and another division would give other shares.", "zero_of_the_shifts": "The blank only adds HfO₂ to HfO₂, which should shift nothing, yet its vacuum step lies 0.26 ± 0.05 V from that of the stack with no layer, for an unknown cause. So the zero of these shifts is unsure by about that much, and those from the blank were mostly more negative than the measured ones.", "threshold_shift_of_all_cells_V": {"mean": 0.163, "standard_error": 0.08, "cells": 128, "mean_from_the_stack_with_no_layer": 0.428}, "r2SCAN": {"vacuum_step_hafnia_less_silica_eV": -1.76, "slab_gap_eV": 4.046, "highest_filled_state_shares": {"Si": 0.0, "O": 0.96, "Hf": 0.04, "Be": 0.0, "Ga": 0.0}, "lowest_empty_state_shares": {"Si": 0.03, "O": 0.52, "Hf": 0.26, "Be": 0.02, "Ga": 0.17}, "threshold_shift_V": -0.545, "largest_force_left_eV_per_angstrom": 0.119, "dopants": {"Be": {"effective_coordination_number": 2.9, "oxygen_bond_angstrom": 1.543, "share_of_its_oxygens_on_Si": 0.5, "share_of_its_oxygens_on_Hf": 0.17}, "Ga": {"effective_coordination_number": 4.1, "oxygen_bond_angstrom": 1.878, "share_of_its_oxygens_on_Si": 0.38, "share_of_its_oxygens_on_Hf": 0.67}}, "Si_O_Si_bridges": 42, "oxygens_on_one_Si": 13, "O_O_bonds": 0}, "structure_from_the_learned_potentials": {"cell_angstrom": [10.5, 10.5, 28.0], "elements": "Si O Si Si Si O O Si O O Si O O O O O Si O Si O O O O Si O Si Si O O O O Si O O O Si Si Si O O O Si Si Si Si O Si O O O O O O Si O O Si O O O O O O O O O Si O O Si O O Hf Hf O O O O Hf O Hf O O O O O O O Hf O O O O Hf Hf O O O Hf Hf O O Hf Hf O O O Hf O O O O O O O Hf Hf O Hf O O O O O O O O Hf O Hf O Hf Hf O O Hf O Hf O Hf O Hf Hf O O O Be O Ga Ga O Ga O Ga O O O O O Ga O Ga Be", "tags": "0001010000011000011101010110001101000011101101101010110000110100111010112122212111221112112122221221222122112211222122111122111212112112212211111111111111111111111", "positions_angstrom": [[4.517, 4.554, 6.004], [3.075, 4.313, 6.698], [4.161, 9.939, 6.021], [7.802, 7.942, 12.281], [8.043, 7.101, 6.087], [4.259, 0.631, 10.076], [4.951, 3.144, 5.348], [3.866, 0.668, 8.502], [1.1, 3.578, 8.364], [8.564, 9.489, 8.453], [5.426, 1.963, 6.365], [9.169, 0.407, 10.613], [7.514, 3.834, 14.673], [9.339, 2.092, 8.092], [1.422, 2.11, 6.257], [8.844, 5.83, 5.49], [1.598, 0.598, 6.838], [3.275, 8.468, 13.741], [4.42, 0.572, 11.688], [7.786, 8.69, 10.811], [9.036, 8.365, 6.149], [4.929, 4.953, 11.754], [6.899, 2.22, 6.93], [1.526, 3.557, 13.61], [2.257, 0.732, 8.316], [5.433, 6.347, 11.03], [8.955, 9.44, 9.99], [7.51, 6.721, 7.584], [4.508, 1.939, 7.719], [8.569, 0.456, 6.196], [10.324, 5.94, 10.861], [0.138, 7.473, 11.287], [5.689, 4.797, 7.111], [3.98, 1.386, 14.729], [2.621, 10.382, 5.802], [6.006, 6.187, 7.883], [9.541, 4.578, 6.206], [8.461, 1.982, 6.711], [4.265, 7.443, 11.391], [5.65, 6.102, 9.454], [10.287, 8.496, 10.109], [9.264, 9.726, 6.985], [4.093, 4.938, 13.138], [0.695, 0.314, 16.118], [1.624, 3.633, 6.811], [2.896, 0.467, 12.339], [1.664, 0.476, 13.391], [5.227, 0.574, 5.55], [7.572, 7.285, 13.884], [0.638, 4.596, 5.947], [0.884, 4.024, 12.215], [5.017, 7.252, 7.162], [8.797, 4.382, 12.646], [3.043, 7.505, 12.485], [9.304, 4.631, 7.839], [4.519, 5.859, 5.013], [5.155, 7.275, 5.536], [0.322, 10.137, 7.03], [8.094, 9.496, 13.175], [1.641, 7.77, 11.726], [6.736, 7.377, 5.152], [2.876, 5.986, 13.059], [4.384, 8.617, 5.115], [4.37, 9.854, 7.661], [9.52, 7.626, 12.508], [9.672, 3.514, 10.293], [10.021, 4.501, 11.518], [8.979, 3.137, 5.689], [6.004, 4.511, 17.166], [10.008, 3.449, 8.724], [5.102, 1.892, 12.414], [8.034, 1.745, 16.722], [3.732, 2.883, 21.467], [4.415, 5.608, 16.339], [8.975, 1.472, 20.981], [3.734, 1.511, 22.941], [1.985, 4.001, 21.164], [0.916, 4.732, 17.866], [0.233, 2.886, 21.462], [1.169, 1.994, 13.732], [4.758, 0.327, 16.097], [3.574, 9.245, 16.728], [5.481, 1.472, 20.981], [3.73, 6.77, 22.912], [0.969, 9.657, 17.209], [9.76, 10.466, 15.367], [7.179, 8.122, 19.189], [1.987, 9.258, 21.153], [5.323, 8.139, 18.133], [8.358, 8.62, 16.478], [7.233, 4.331, 22.985], [10.498, 2.947, 19.35], [3.729, 4.328, 22.987], [0.236, 8.141, 21.433], [5.481, 5.479, 22.551], [8.981, 3.998, 21.17], [1.035, 4.431, 14.837], [3.738, 9.567, 22.971], [8.985, 0.216, 22.559], [0.705, 5.869, 16.188], [5.48, 3.999, 21.175], [0.235, 4.331, 22.98], [7.235, 8.137, 21.437], [5.649, 4.796, 19.15], [0.232, 6.771, 22.905], [5.478, 6.726, 20.959], [8.048, 1.618, 13.1], [9.441, 5.015, 18.961], [5.49, 9.255, 21.156], [1.985, 6.73, 20.955], [5.697, 10.174, 18.013], [7.005, 2.516, 19.317], [7.23, 1.513, 22.942], [0.237, 9.568, 22.971], [0.234, 1.512, 22.932], [8.852, 1.935, 18.646], [3.737, 8.138, 21.434], [7.23, 6.771, 22.913], [9.331, 8.238, 14.73], [3.106, 0.911, 18.473], [4.512, 6.182, 18.434], [5.39, 2.01, 17.006], [8.977, 6.727, 20.956], [7.239, 9.568, 22.976], [7.489, 5.27, 19.393], [3.993, 3.198, 19.3], [2.622, 6.61, 16.164], [1.984, 5.479, 22.543], [9.752, 6.643, 17.849], [7.23, 2.885, 21.468], [8.746, 3.822, 17.593], [9.03, 8.462, 18.469], [8.982, 5.479, 22.546], [3.649, 8.507, 19.312], [8.896, 10.486, 18.236], [5.488, 0.217, 22.56], [1.988, 1.474, 20.979], [2.088, 3.05, 17.957], [8.985, 9.256, 21.154], [1.988, 0.217, 22.557], [0.895, 1.758, 16.83], [5.131, 1.429, 18.856], [2.129, 9.647, 18.829], [6.839, 6.697, 11.728], [1.818, 10.398, 14.942], [0.381, 10.211, 12.803], [4.143, 2.247, 13.555], [9.386, 6.177, 15.202], [9.265, 0.386, 12.398], [8.08, 10.488, 16.32], [3.202, 3.529, 13.329], [8.059, 5.521, 14.136], [0.709, 7.842, 15.21], [7.196, 3.345, 16.469], [4.977, 5.112, 14.445], [5.473, 9.95, 12.212], [0.343, 8.638, 19.4], [5.487, 7.346, 16.387], [3.204, 3.94, 16.726], [6.619, 0.331, 13.324], [6.512, 10.5, 15.155], [2.523, 8.385, 15.428], [8.104, 3.12, 13.409]]}, "structure_after_r2SCAN": {"cell_angstrom": [10.5, 10.5, 28.0], "elements": "Si O Si Si Si O O Si O O Si O O O O O Si O Si O O O O Si O Si Si O O O O Si O O O Si Si Si O O O Si Si Si Si O Si O O O O O O Si O O Si O O O O O O O O O Si O O Si O O Hf Hf O O O O Hf O Hf O O O O O O O Hf O O O O Hf Hf O O O Hf Hf O O Hf Hf O O O Hf O O O O O O O Hf Hf O Hf O O O O O O O O Hf O Hf O Hf Hf O O Hf O Hf O Hf O Hf Hf O O O Be O Ga Ga O Ga O Ga O O O O O Ga O Ga Be", "tags": "0001010000011000011101010110001101000011101101101010110000110100111010112122212111221112112122221221222122112211222122111122111212112112212211111111111111111111111", "positions_angstrom": [[4.517, 4.554, 6.004], [3.075, 4.313, 6.698], [4.161, 9.939, 6.021], [7.972, 7.91, 12.273], [8.043, 7.101, 6.087], [4.323, 0.615, 10.052], [4.951, 3.144, 5.348], [3.866, 0.668, 8.502], [1.1, 3.578, 8.364], [8.564, 9.489, 8.453], [5.426, 1.963, 6.365], [9.327, 0.391, 10.593], [7.729, 3.817, 14.628], [9.339, 2.092, 8.092], [1.422, 2.11, 6.257], [8.844, 5.83, 5.49], [1.598, 0.598, 6.838], [3.386, 8.549, 13.613], [4.565, 0.646, 11.656], [7.922, 8.691, 10.826], [9.036, 8.365, 6.149], [5.056, 4.978, 11.77], [6.899, 2.22, 6.93], [1.688, 3.581, 13.543], [2.257, 0.732, 8.316], [5.563, 6.352, 11.028], [9.059, 9.44, 9.962], [7.51, 6.721, 7.584], [4.508, 1.939, 7.719], [8.569, 0.456, 6.196], [10.415, 5.929, 10.739], [0.262, 7.452, 11.18], [5.689, 4.797, 7.111], [4.266, 1.46, 14.72], [2.621, 10.382, 5.802], [6.006, 6.187, 7.883], [9.541, 4.578, 6.206], [8.461, 1.982, 6.711], [4.406, 7.463, 11.35], [5.72, 6.08, 9.456], [10.394, 8.488, 10.019], [9.264, 9.726, 6.985], [4.253, 4.986, 13.167], [0.842, 0.35, 16.067], [1.624, 3.633, 6.811], [3.056, 0.507, 12.336], [1.797, 0.497, 13.335], [5.227, 0.574, 5.55], [7.783, 7.252, 13.87], [0.638, 4.596, 5.947], [1.069, 4.146, 12.169], [5.017, 7.252, 7.162], [8.981, 4.379, 12.618], [3.168, 7.517, 12.408], [9.304, 4.631, 7.839], [4.519, 5.859, 5.013], [5.155, 7.275, 5.536], [0.322, 10.137, 7.03], [8.27, 9.468, 13.176], [1.775, 7.706, 11.616], [6.736, 7.377, 5.152], [3.044, 6.042, 13.09], [4.384, 8.617, 5.115], [4.37, 9.854, 7.661], [9.689, 7.604, 12.435], [9.76, 3.48, 10.308], [10.169, 4.515, 11.47], [8.979, 3.137, 5.689], [6.428, 4.602, 17.08], [10.008, 3.449, 8.724], [5.179, 2.011, 12.293], [8.506, 1.783, 16.581], [4.325, 2.883, 21.382], [4.749, 5.708, 16.362], [9.568, 1.472, 20.897], [4.327, 1.511, 22.857], [2.578, 4.001, 21.08], [1.322, 4.778, 17.792], [0.826, 2.886, 21.378], [1.271, 2.027, 13.577], [4.904, 0.417, 16.154], [3.624, 9.3, 16.64], [6.074, 1.472, 20.896], [4.323, 6.771, 22.828], [1.054, 9.715, 17.208], [9.94, 10.485, 15.29], [7.842, 8.153, 19.156], [2.58, 9.258, 21.068], [5.985, 8.098, 18.221], [8.662, 8.638, 16.462], [7.826, 4.331, 22.901], [11.083, 2.962, 19.271], [4.322, 4.329, 22.903], [0.829, 8.141, 21.349], [6.074, 5.479, 22.466], [9.574, 3.998, 21.086], [1.254, 4.388, 14.832], [4.331, 9.567, 22.887], [9.578, 0.216, 22.474], [0.984, 5.889, 16.121], [6.073, 3.999, 21.091], [0.828, 4.331, 22.895], [7.828, 8.137, 21.353], [6.141, 4.766, 19.066], [0.825, 6.771, 22.82], [6.071, 6.726, 20.874], [8.2, 1.597, 13.067], [9.898, 5.09, 18.9], [6.083, 9.256, 21.072], [2.578, 6.731, 20.87], [6.111, 10.138, 17.891], [7.549, 2.523, 19.206], [7.823, 1.513, 22.858], [0.83, 9.568, 22.887], [0.827, 1.512, 22.848], [9.433, 2.003, 18.443], [4.33, 8.138, 21.35], [7.823, 6.771, 22.829], [9.541, 8.251, 14.688], [3.628, 0.923, 18.149], [4.991, 6.196, 18.458], [5.908, 2.046, 16.948], [9.57, 6.727, 20.871], [7.832, 9.568, 22.892], [7.959, 5.288, 19.36], [4.548, 3.123, 19.247], [2.919, 6.638, 16.096], [2.577, 5.479, 22.459], [10.168, 6.687, 17.737], [7.823, 2.885, 21.384], [9.184, 3.881, 17.523], [9.674, 8.598, 18.36], [9.575, 5.479, 22.461], [4.252, 8.585, 19.216], [9.159, 10.55, 18.209], [6.08, 0.217, 22.476], [2.581, 1.474, 20.895], [2.451, 3.051, 17.92], [9.578, 9.256, 21.069], [2.581, 0.217, 22.473], [1.064, 1.776, 16.854], [5.73, 1.437, 18.8], [2.68, 9.583, 18.524], [6.974, 6.698, 11.713], [1.993, 10.51, 14.91], [0.542, 10.165, 12.776], [4.318, 2.296, 13.506], [9.652, 6.192, 15.133], [9.427, 0.37, 12.377], [8.246, 10.495, 16.324], [3.363, 3.575, 13.347], [8.306, 5.497, 14.127], [0.935, 7.866, 15.167], [7.5, 3.293, 16.418], [5.174, 5.177, 14.446], [5.631, 10.046, 12.208], [0.984, 8.554, 19.3], [5.804, 7.463, 16.42], [3.605, 3.983, 16.763], [6.818, 0.275, 13.363], [6.676, 10.506, 15.188], [2.724, 8.373, 15.299], [8.272, 3.1, 13.361]]}, "run_times": ["melt and quench of 2 cells with the learned potential PET-MAD, 64 runs (163 atoms): 2,956 to 6,486 s each on 4 vCPUs (AMD EPYC).", "r²SCAN relaxation, 128 runs (163 atoms): 114 to 1,093 s each on 16 vCPUs (AMD EPYC, Intel Xeon).", "HSE06 single point, 4 runs (163 atoms): 380 to 1,127 s each on 16 vCPUs (AMD EPYC, Intel Xeon)."]}